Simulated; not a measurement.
{"formula": "Ca2La3Sn3", "space_group": "P6_3/mcm", "property": "Bader charges", "method": {"name": "r²SCAN, with Bader's analysis of the density", "program": "our DFT code", "known_error": "In our tests on over 100 crystals, our DFT code's and VASP's mean charges of an element differed by 0.01 e in the median, and by about 0.3 e at most, in perchlorates, where our DFT code's match a calculation with all the electrons."}, "notes": ["A Bader charge is not an oxidation state: in a salt it's usually smaller, and in an alloy it also counts how the atoms share the space.", "Our own script averages the atoms' charges, and gives any maximum of the density on a bond between two like atoms of a non-metal or metalloid to those atoms.", "Electrons between the atoms, as in an electride, count as an atom's unless the density has a maximum there.", "The values leave out spin–orbit coupling.", "The remaining notes are on the crystal's structure and ground state.", "r²SCAN can give a metal moments that are too large, or that the real one lacks, and can choose the wrong order."], "caution": "The crystal's structure or ground state is in some doubt; see the notes after the results.", "structure": {"cell": {"a": 9.468, "c": 6.911}, "sites": [["Ca", "4d", "1/3", "2/3", 0], ["La", "6g", 0.2658, 0, 0.25], ["Sn", "6g", 0.6172, 0, 0.25]], "relaxed_in": "r²SCAN", "starting_structure": "a calculated one from the Alexandria database"}, "values": {"mean_charges_e": {"Ca": 1.32, "La": 1.26, "Sn": -2.14}, "mean_basin_volumes_Å3": {"Ca": 15.9, "La": 30.0, "Sn": 48.8}}, "ground_state": {"method": "r²SCAN", "program": "our DFT code", "energy_above_hull_meV_per_atom": 0, "magnetic_order": "ferromagnetic", "kind_of_order_is_decided_in_this_method": false}, "notes_on_the_results": {"notes": ["The remaining notes are on the crystal's structure and ground state.", "The magnetic order is undecided, since a rougher run with opposed spins, which are slight within the atomic spheres, ended near or below parallel spins and wasn't followed up."]}, "run_times": {"this_property": ["Our DFT code, r²SCAN single point with Bader charges (16 atoms, 189 k-points, spin-polarised): 36 s on 16 vCPUs (AMD EPYC)."]}}